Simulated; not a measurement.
{"formula": "BaPdSi3", "space_group": "I4mm", "property": "surface energy and work function", "of": {"face": "(1 0 1)", "terminations": ["Si, with Pd at 0.44 Å beneath it as cut", "Ba, with Si at 1.03 Å and Si at 1.56 Å beneath it as cut"]}, "method": {"name": "r²SCAN on a slab", "program": "dft", "known_error": "In our r²SCAN tests, work functions were 0.2 eV too low on average and up to 0.7 (37 faces of 16 crystals), and five elements' mean surface energies within 21% of measurement; compounds' are untested."}, "notes": ["The surface stress is rough: in our test on one face of a metal, it went from 0.8 to 1.9 N/m with the mesh and the thickness.", "The cut breaks 24.4 Ba–Si (3.33 to 3.42 Å), 8.1 Ba–Pd (3.46 Å), 4.1 Pd–Si (2.47 Å) and 4.1 Si–Si (2.58 Å) bonds per nm², for the two new faces together.", "The slab's two sides differ, so its energy and stress are their means, and any pair of numbers is in the order of the terminations.", "The slab is bare and stoichiometric. A learned potential (PET-OMat) chose its cut and starting positions, from which r²SCAN relaxed it, with its middle held. A reconstruction may have been missed, and no other thickness was tried."], "structure": {"cell": {"a": 4.408, "c": 10.272}, "sites": [["Ba", "2a", 0, 0, 0], ["Pd", "2a", 0, 0, 0.3532], ["Si", "2a", 0, 0, 0.6144], ["Si", "4b", 0, 0.5, 0.2455]], "relaxed_in": "r²SCAN", "starting_structure": "a calculated one from the Materials Project", "slab": {"atoms": 20, "thickness_A": 16.2, "surface_cell": {"a": 4.41, "b": 6.01, "gamma": 111.5}}}, "values": {"mean_surface_energy_J_per_m2": 0.99, "work_function_eV": [4.87, 1.7], "mean_tensile_surface_stress_averaged_over_directions_N_per_m": 1.7, "outer_atoms_move_out_from_slab_middle_A": [{"Si": -0.28}, {"Ba": -0.05}]}, "ground_state": {"method": "r²SCAN", "program": "dft", "energy_above_hull_meV_per_atom": 28, "magnetic_order": "none"}, "notes_on_the_results": {"notes": ["Another cut of this face gives 0.91 J/m², as the mean of its two sides."]}, "run_times": {"this_property": ["The learned potential PET-OMat, first guess at the structure, which DFT may not use (5 atoms): 9 s on 4 vCPUs (AMD EPYC).", "The learned potential PET-OMat, screening and relaxations of candidate slabs, 4 runs (at most 112 atoms): from 20 s (1 face) to 1.9 min (12 faces) on 16 vCPUs (Intel Xeon), summing to 3.3 min.", "r²SCAN relaxation in a fixed cell, 5 runs (cell with vacuum): from 15 s (15 atoms, 81 k-points, 4 steps) to 86 s (40 atoms, 30 k-points, 5 steps) on 16 vCPUs (AMD EPYC), summing to 3.9 min.", "r²SCAN single point, 6 runs: from 30 s (10 atoms, 1,053 k-points) to 80 s (40 atoms, 63 k-points, cell with vacuum) on 16 vCPUs (AMD EPYC), summing to 4.5 min.", "r²SCAN single point, 4 runs: from 19 s (5 atoms, 13×13×13 k-mesh) to 80 s (5 atoms, 2,704 k-points) on 4 vCPUs (AMD EPYC), summing to 3.6 min.", "Together these used 3.4 vCPU-hours.", "These runs were for 5 cuts of its faces together."]}}